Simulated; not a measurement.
{"step": "TiCpCl3* + SiH3* → TiCpCl2* + SiH3Cl*", "abbreviations": {"Cp": "cyclopentadienyl, C5H5"}, "face": "C49-TiSi₂(021)", "about": "Part of a network of reactions for the thermal atomic layer deposition of TiSi2 on itself. The slab was cut from the crystal at rev-vdW-DF2's lattice (a = 3.537, b = 13.585, c = 3.572 Å), and is 8.6 Å thick, with its lowest 56% of atoms held and Si outermost. In rev-vdW-DF2 it had the lowest surface energy, by only 0.1%, of 34 endings of 9 low-index faces that aren't polar, each in its smallest cell, at chemical potentials midway between those of the film's equilibria with its two neighbouring solids. In rev-vdW-DF2's tests of this slab with Cl, CO and an adatom, a finer k-mesh than the energies' moved an energy of adsorption by up to 0.010 eV (0.7%), a wider cell (where the site was the same) by 0.01 eV (0.8%), and more held layers by 0.04 eV (3.3%), where the percentages are of those energies' mean size. By rev-vdW-DF2's static energies this ending would take up more Si even at the film's Si-poor limit, so a lone fragment here binds to a face that would probably be partly covered. The solid TiSi2 of a cycle's reactions is the usual form, against which this one's static energy is -0.015 eV an atom in rev-vdW-DF2. The film is taken to be this form of the crystal, though it may grow in another, or be amorphous.", "method": "Plane-wave PAW DFT in our DFT code. rev-vdW-DF2 made the structures and vibrations, from starts that learned potentials proposed, and r²SCAN+rVV10, optB88-vdW and RPBE are single points on those structures. optB88-vdW is close kin to rev-vdW-DF2, so their agreement shows little, and RPBE has no dispersion, so it binds large fragments too weakly. A star marks what is adsorbed. Each fragment is alone in its cell on a clean face, where a film that grows is crowded and rough. Energies are electronic, with no zero-point energy unless they say so. The slab is Ti42Si84, with its lowest 70 atoms held, in a cell of 1.90 nm² by 27.5 Å, with a dipole correction. Its k-mesh is 2×2 shifted for structures and 2×2 shifted for energies, which are extrapolated from a Gaussian smearing of 0.2 eV. Each energy had a search for lower electronic states. rev-vdW-DF2's also tested for a magnet, and the other methods have spin only where it found one. Wavenumbers are with the slab held still, so by the reduced mass the stretch of a bond to one of its atoms is too low, by up to about half where that atom is much the lighter. Reactants and products are each at their lowest found, and apart, from runs that aren't among those timed here. For a metal complex that any cycle doses, a whole silane, H2, O2, O3 and N2O, that is only among the forms in which it lands from the gas. Atoms count as bonded within 1.22 times the sum of their covalent radii plus 0.1 Å, and hollows of different stacking aren't told apart.", "search": "The learned potential PET-MAD began 36 scans and 80 guesses with the bonds half made, and refined the lowest. Another learned potential climbed from 32 copies of the lowest tops. DFT tried 1 of the lowest paths, and a lower one may exist. Moves between sites and conformers are taken to be faster than the step. One calculator jumped between all these structures, which is the likely cause of any warning on its trajectory's energy.", "known_errors": ["Against 15 barriers of small molecules on Ru, Rh, Ir and NiAl, derived from measurements (three are those of functionals that match molecular beams, one of them RPBE), the mean absolute error was 0.41 eV (46% of the mean size) in rev-vdW-DF2, 0.50 (55%) in r²SCAN+rVV10, 0.35 (39%) in optB88-vdW and 0.16 (18%) in RPBE. On average rev-vdW-DF2 put the 7 from the gas 0.56 eV (77%) too low, the 5 splittings on the surface 0.29 eV (31%) too low and the 3 recombinations 0.28 eV (22%) too high. In rev-vdW-DF2, 29 differences between them of over 0.2 eV (0.87 on average) were 58% off, and 86% had the right sign. So rev-vdW-DF2 missed our pass mark (0.2 eV and 25%, with differences under 50% off and 85% right in sign). RPBE met it. Trends between faces are barely tested. No measured case had a halogen, a precursor or a large ligand, or was on Mo or a silicide.", "In all 26 whole reactions that were checked against tabulated enthalpies (of metal halides, carbonyls and RuO₄), all four methods put the way from the gaseous precursor to the film too far uphill, by a mean 1.6 to 1.9 eV a molecule (47% to 57% of the mean size). Their spread doesn't show this error, and how it's shared among the steps is unknown.", "A random 162 steps were searched again on PET-MAD alone, about three times as hard and from another seed. In rev-vdW-DF2 its top was over 0.1 eV lower (about 14% of a typical barrier) in 24, and that much higher in 11. Only 10 of the lower ones were converged saddles that lead to the products, and those were at most 0.5 eV lower.", "As a test of the program alone, VASP made r²SCAN+rVV10 single points on the same structures for 1099 steps of smaller fragments without spin. Its barriers differed from our DFT code's by a mean 0.004 eV (0.6% of their mean size), and by at most 0.03."], "outcome": "On the lowest proposed path DFT couldn't converge this step's saddle, so the barrier is only an estimate, which may be too high or too low. The top is no stationary point: DFT relaxed it with its reacting coordinates held where PET-MAD's path was highest, and with springs on any other bond within the adsorbate that was about to part. ", "reaction_energy_eV": {"rev-vdW-DF2": -0.65, "r²SCAN+rVV10": -0.4, "optB88-vdW": -0.65, "RPBE": -0.32, "range": "0.33 eV, 65% of their mean size (0.25 eV without RPBE)", "signs": "agree"}, "in_rev-vdW-DF2": {"apart": {"TiCpCl3*": "Cl to 1 Si and 1 Ti (×2)", "SiH3*": "Si to 1 Si and 1 Ti; H to 1 Ti", "TiCpCl2*": "Ti to 2 Si and 2 Ti; Cl to 2 Ti (×2)", "SiH3Cl*": "Si to 1 Si and 1 Ti; H to 1 Ti"}, "at_the_top": {"bonds_to_the_slab_Å": {"Ti1–Si(s)": [2.67], "Cl14–Si(s)": [2.25], "Cl14–Ti(s)": [2.61]}, "own_bonds_Å": {"Ti1–C2": 2.37, "Ti1–C4": 2.38, "C2–C4": 1.42, "Ti1–C6": 2.37, "C4–C6": 1.42, "Ti1–C8": 2.34, "C6–C8": 1.43, "Ti1–C10": 2.35, "C2–C10": 1.42, "C8–C10": 1.42, "Ti1–Cl12": 2.3, "Ti1–Cl13": 2.59, "Ti1–Cl14": 2.83, "Cl13–Si15": 2.41, "Si15–H16": 1.49, "Si15–H17": 1.48, "Si15–H18": 1.49}, "bader_charge_e": -0.23, "bader_charges_e": {"Ti1": 1.59, "C2": -0.14, "C4": -0.12, "C6": -0.13, "C8": -0.16, "C10": -0.16, "Cl12": -0.6, "Cl13": -0.67, "Cl14": -0.72, "Si15": 2.48}, "work_function_eV": {"clean": 4.95, "with_it": 4.36}, "d_band_centre_of_the_bonded_atoms_when_clean_eV": 1.02, "moment_of_the_cell_μB": 0.69, "largest_move_of_a_slab_atom_Å": 0.36, "wavenumbers_cm-1": "120i 35 44 53 55 78 89 95 106 118 131 138 156 168 179 195 249 253 274 307 328 390 487 492 587 590 776 806 811 813 824 829 832 883 906 941 1005 1013 1052 1060 1126 1251 1355 1365 1423 1431 2141 2163 2219 3121 3129 3148 3156 3165"}}, "notes": ["TiCpCl3* is taken as it lands from the gas, with no full bond from its Ti to the slab. A form with one may be much lower, and may be the one in which it lands on another face.", "SiH3Cl* is taken as it lands from the gas, with no full bond from its Si to the slab. A form with one may be much lower, and may be the one in which it lands on another face.", "Whatever has over nine atoms other than H is in a wider cell than the rest. Each energy is taken against its own cell's clean slab."], "notes_on_the_results": {"doubts": ["The minimum just before the top, with the reactants side by side, lies 0.30 eV below them apart, so the barrier from there is that much higher."]}, "run_times": ["a search for a fragment's poses with the learned potential PET-MAD (140 atoms): 1,338 s on 16 vCPUs (AMD EPYC).", "a search for a step's saddles with the learned potential PET-MAD (144 atoms): 10,881 s on 16 vCPUs (Intel Xeon).", "rev-vdW-DF2 search for a saddle and its ends in our DFT code, with the learned potential PET-MAD choosing the steps, 2 runs (144 atoms): 3,570 to 36,723 s each on 16 vCPUs (AMD EPYC, Intel Xeon).", "rev-vdW-DF2 relaxation of a slab in our DFT code (126 atoms): 64 s on 16 vCPUs (AMD EPYC).", "rev-vdW-DF2 single point on a slab in our DFT code, with a search for lower electronic states, 3 runs (126 to 144 atoms): 142 to 276 s each on 16 vCPUs (AMD EPYC, Intel Xeon).", "r²SCAN+rVV10 single point on a slab in our DFT code, with a search for lower electronic states, 2 runs (126 to 144 atoms): 318 s each on 16 vCPUs (AMD EPYC, Intel Xeon).", "optB88-vdW single point on a slab in our DFT code, with a search for lower electronic states, 2 runs (126 to 144 atoms): 140 to 495 s each on 16 vCPUs (Intel Xeon).", "RPBE single point on a slab in our DFT code, with a search for lower electronic states, 2 runs (126 to 144 atoms): 38 to 358 s each on 16 vCPUs (AMD EPYC, Intel Xeon).", "searches for saddles and their ends with a learned potential, and not DFT (144 atoms): 38 s on one shared H100.", "rev-vdW-DF2 force constants of an adsorbate by finite differences in our DFT code, 3 runs (144 atoms): 1,783 to 3,330 s each on 16 vCPUs (AMD EPYC, Intel Xeon)."]}